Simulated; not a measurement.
{"formula": "CeMg2Ag4", "space_group": "I4/mmm", "property": "Bader charges", "method": {"name": "r²SCAN, with Bader's analysis of the density", "program": "our DFT code", "known_error": "In our tests on over 100 crystals, our DFT code's and VASP's mean charges of an element differed by 0.01 e in the median, and by about 0.3 e at most, in perchlorates, where our DFT code's match a calculation with all the electrons."}, "notes": ["A Bader charge is not an oxidation state: in a salt it's usually smaller, and in an alloy it also counts how the atoms share the space.", "Our own script averages the atoms' charges, and gives any maximum of the density on a bond between two like atoms of a non-metal or metalloid to those atoms.", "Electrons between the atoms, as in an electride, count as an atom's unless the density has a maximum there.", "The remaining notes are on the crystal's structure and ground state.", "r²SCAN leaves the 4f electron of trivalent Ce at the Fermi level, which can make an insulator a metal. A partly filled 4f shell has several states in r²SCAN, and a calculation can end in one that is up to 0.1 eV per atom above the lowest.", "r²SCAN can give a metal moments that are too large, or that the real one lacks, and can choose the wrong order."], "structure": {"cell": {"a": 7.139, "c": 5.645}, "sites": [["Ce", "2a", 0, 0, 0], ["Mg", "4d", 0, 0.5, 0.25], ["Ag", "8h", 0.3051, 0.3051, 0]], "relaxed_in": "r²SCAN", "starting_structure": "a calculated one, made by putting other elements into a structure from the Materials Project or the Crystallography Open Database and relaxing it with the learned potential PET-OMat"}, "values": {"mean_charges_e": {"Ce": 1.5, "Mg": 1.48, "Ag": -1.12}, "mean_basin_volumes_Å3": {"Ce": 22.2, "Mg": 6.9, "Ag": 26.9}}, "ground_state": {"method": "r²SCAN", "program": "our DFT code", "energy_above_hull_meV_per_atom": 0, "magnetic_order": "antiferromagnetic"}, "run_times": {"this_property": ["Our DFT code, r²SCAN single point with Bader charges (14 atoms, 360 k-points, spin-polarised): 8.0 min on 32 vCPUs (Intel Xeon)."]}}